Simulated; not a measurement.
{"formula": "ErCo3P2", "space_group": "Pmmn", "property": "electric field gradients and quadrupole couplings", "method": {"name": "r²SCAN", "program": "our DFT code", "known_error": "In our tests on 74 crystals, none a known magnet or with a U, 83 quadrupole couplings lay typically 10% from the measured ones, but small ones can be far off, and in four salts with nearly degenerate d orbitals Fe's Mössbauer splittings were mostly 1.6 to 3 times too large."}, "notes": ["The gradients are for atoms at rest. Vzz is the tensor's principal value of largest size. A coupling is the size of eQVzz/h, for the isotope's tabulated quadrupole moment Q (Stone, IAEA, INDC(NDS)-0833, 2021). A site's number counts its element's sites in the structure's order.", "The gradients are those of the magnetic state, whose order, uneven filling of the orbitals or slight distortion can give a site a gradient or an asymmetry that the structure's symmetry forbids. Where it makes a site's atoms differ, the largest is given. An NQR line leaves out the hyperfine field of that order, which would split it.", "In our tests on five metals of lanthanides with 4f in the core, each relaxed in both codes, our DFT code's and VASP's gradients at atoms other than the lanthanide and Pt differed by up to a quarter, and small ones and their asymmetries by more.", "Any hyperfine field from the 4f moments of Er is left out.", "The remaining notes are on the crystal's structure and ground state.", "Er is calculated as trivalent, with its 4f electrons held in the core, so their moment and levels are left out. Its PAW file is pslibrary's, regenerated with an added f projector that was set by agreement with VASP.", "r²SCAN puts the magnetic metals Cr, Fe and Co too low in energy beside many of their compounds, so one that has been made can seem unstable, most of all where that element is among its competing phases.", "r²SCAN can give a metal moments that are too large, or that the real one lacks, and can choose the wrong order."], "caution": "Some of these results are doubtful; see the notes after them.", "values": {"sites": {"Er1": {"Vzz_1e21_V_per_m2": null}, "Er2": {"Vzz_1e21_V_per_m2": null}, "Co1": {"Vzz_1e21_V_per_m2": 1.29, "asymmetry": 0.11, "Vzz_axis": "along a", "isotope": "59Co", "quadrupole_coupling_size_MHz": 13.1, "highest_NQR_line_MHz": 2.81}, "Co2": {"Vzz_1e21_V_per_m2": -2.46, "asymmetry": 0.31, "Vzz_axis": "along c (towards a neighbouring P)", "isotope": "59Co", "quadrupole_coupling_size_MHz": 24.9, "highest_NQR_line_MHz": 5.29}, "Co3": {"Vzz_1e21_V_per_m2": 7.58, "asymmetry": 0.05, "Vzz_axis": "along a", "isotope": "59Co", "quadrupole_coupling_size_MHz": 77.0, "highest_NQR_line_MHz": 16.5}, "Co4": {"Vzz_1e21_V_per_m2": -1.93, "asymmetry": 0.11, "Vzz_axis": "at 48° to its shortest bond (to P)", "isotope": "59Co", "quadrupole_coupling_size_MHz": 19.6, "highest_NQR_line_MHz": 4.2}, "Co5": {"Vzz_1e21_V_per_m2": -2.89, "asymmetry": 0.75, "Vzz_axis": "at 56° to its shortest bond (to P)", "isotope": "59Co", "quadrupole_coupling_size_MHz": 29.3, "highest_NQR_line_MHz": 5.91}, "Co6": {"Vzz_1e21_V_per_m2": -2.0, "asymmetry": 0.57, "Vzz_axis": "at 24° to its shortest bond (to P)", "isotope": "59Co", "quadrupole_coupling_size_MHz": 20.3, "highest_NQR_line_MHz": 4.21}, "P1": {"Vzz_1e21_V_per_m2": 0.96, "asymmetry": 0.14}, "P2": {"Vzz_1e21_V_per_m2": -2.84, "asymmetry": 0.26}, "P3": {"Vzz_1e21_V_per_m2": -2.89, "asymmetry": 0.42}, "P4": {"Vzz_1e21_V_per_m2": -2.05, "asymmetry": 0.85}}}, "structure": {"origin_choice": 2, "cell": {"a": 3.662, "b": 10.384, "c": 12.048}, "sites": [["Er", "2a", 0.25, 0.25, 0.0217], ["Er", "4e", 0.25, 0.0678, 0.294], ["Co", "2a", 0.25, 0.25, 0.487], ["Co", "2b", 0.25, 0.75, 0.3442], ["Co", "2b", 0.25, 0.75, 0.7968], ["Co", "4e", 0.25, 0.1295, 0.7903], ["Co", "4e", 0.25, 0.5467, 0.0691], ["Co", "4e", 0.25, 0.5832, 0.5051], ["P", "2b", 0.25, 0.75, 0.1557], ["P", "2b", 0.25, 0.75, 0.6184], ["P", "4e", 0.25, 0.0959, 0.607], ["P", "4e", 0.25, 0.5613, 0.8843]], "relaxed_in": "r²SCAN", "starting_structure": "a calculated one from the Materials Project"}, "ground_state": {"method": "r²SCAN", "program": "our DFT code", "energy_above_hull_meV_per_atom": 1, "magnetic_order_without_4f_moments": "ferromagnetic"}, "notes_on_the_results": {"notes": ["In 10²¹ V/m², Vzz comes out as +3.43 (asymmetry 0.04) at Er1 and −2.84 (asymmetry 0.65) at Er2. That isn't given as a value, since the 4f electrons are frozen as a round shell, which leaves out their own gradient.", "By Löwdin's projections, Co2's d orbitals hold 7.88 electrons, and dxy + dx²−y² − (dxz + dyz)/2 − dz² is 0.00, with z along the axis of Vzz; Co3's d orbitals hold 8.05 electrons, and dxy + dx²−y² − (dxz + dyz)/2 − dz² is −0.16, with z along the axis of Vzz; Co5's d orbitals hold 8.01 electrons, and dxy + dx²−y² − (dxz + dyz)/2 − dz² is −0.12, with z along the axis of Vzz. These counts move charge from anions to cations, so they compare only between sites with like neighbours, and to about 0.03 electron. A positive imbalance makes Vzz more positive, but uneven p orbitals, which aren't counted, often outweigh it.", "At P1, P2, P3 and P4, a coarser mesh of k-points may change the gradient by up to a quarter, or by 0.04 × 10²¹ V/m² where it is small.", "Where the asymmetry is near 1, Vzz's sign and axis say little."]}, "run_times": {"this_property": ["Our DFT code, r²SCAN single point with electric field gradients, 2 runs (36 atoms, spin-polarised): 2.6 min (126 k-points) and 4.1 min (240 k-points) on 16 vCPUs (AMD EPYC).", "Our DFT code, r²SCAN single point (36 atoms, 224 k-points, spin-polarised): 4.7 min on 16 vCPUs (AMD EPYC).", "Together these used 3.0 vCPU-hours."]}}